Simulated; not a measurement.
{"formula": "HgCd2SeS2", "space_group": "Cmc2_1", "property": "lattice thermal conductivity", "of": {"temperature_K": 300}, "method": {"name": "the phonons' Boltzmann equation with three-phonon, four-phonon and isotope scattering, and wave-like tunnelling between branches, on forces from r²SCAN+rVV10", "program": "The DFT code, phono3py 4.13 and FourPhonon 1.3, with our own scripts for the force constants", "known_error": "In our test of r²SCAN near 300 K on 44 crystals that are bonded in three dimensions, it lay typically 13% above single crystals' measured values and 50% above polycrystals', and one in ten was off by a factor of 2."}, "notes": ["Hg and Cd are ordered here on sites with like surroundings, over which a real sample may mix them at random. The conductivity is the ordered model's. Scattering by disorder is left out, so the disordered alloy's may be several times lower, above all where it mixes unlike masses.", "The conductivity is a mean over directions, for the perfect lattice as it is at 0 K, whether or not that survives to this temperature.", "The force constants were fitted to the forces in 118 randomly displaced supercells, with Born charges found by perturbation theory with r²SCAN.", "The strongest bonds set the cubic forces' share, which says little of a loosely held atom.", "The carriers' medians are weighted by the heat that each mode carries, and that of the free path needn't be the product of the other two. These medians follow whichever modes still carry the heat, so more scattering can raise them.", "Branches are counted from the lowest at each wavevector.", "The phonons' mesh has 810 wavevectors, and a listed mode's share of the heat is that of all its equivalent wavevectors together. The modes nearest Γ also stand for the longer waves that the mesh misses, so their shares, and those of the lowest frequencies, depend on the mesh. The four-phonon rates are sampled at random, so the lifetime and share of a mode that is scattered mostly that way can be far off.", "Tunnelling between branches is in the conductivity, and is left out of the shares of the heat and of the medians.", "The grains' walls are taken to scatter every phonon. The values by axis within one grain have the bulk crystal's tunnelling.", "Wavevectors q are in the reciprocal axes of the conventional cell.", "The values leave out spin–orbit coupling.", "The remaining notes are on the crystal's structure and ground state.", "Without spin–orbit coupling, a narrow gap in r²SCAN+rVV10 of a compound of Sb, Te, Hg or Tl can be too wide as well as too narrow."], "structure": {"cell": {"a": 12.623, "b": 7.278, "c": 6.87}, "sites": [["Hg", "4a", 0, 0.1774, 0], ["Cd", "8b", 0.1722, 0.3383, 0.4831], ["Se", "4a", 0, 0.1718, 0.6115], ["S", "8b", 0.1696, 0.3363, 0.114]], "relaxed_in": "r²SCAN+rVV10", "starting_structure": "a calculated one from the Alexandria database"}, "values": {"conductivity_W_per_m_K": 0.91, "conductivity_by_axis_W_per_m_K": {"a": 0.83, "b": 0.91, "c": 1.0}, "isotopically_pure_conductivity_W_per_m_K": 0.92, "conductivity_in_100_nm_grains_W_per_m_K": 0.75, "conductivity_by_axis_within_one_100_nm_grain_W_per_m_K": {"a": 0.65, "b": 0.74, "c": 0.88}, "frequency_below_which_heat_is_carried_in_100_nm_grains_cm-1": {"50%": 49, "90%": 99}, "percent_of_heat_by_the_lowest_three_branches_in_100_nm_grains": 31, "lattice_thermal_diffusivity_mm2_per_s": 0.61, "isochoric_heat_capacity_MJ_per_m3_K": 1.49, "heat_carriers": {"median_free_path_nm": 8.1, "median_speed_km_per_s": 1.3, "median_lifetime_ps": 6.1, "percent_of_heat_capacity_that_carries_half_the_heat": 2.0}, "frequency_below_which_heat_is_carried_cm-1": {"50%": 36, "90%": 95}, "percent_of_heat_by_frequency_cm-1": {"0 to 20": 33, "20 to 40": 18, "40 to 60": 16, "60 to 80": 12, "80 to 100": 12, "100 to 120": 5, "over 120": 3}, "percent_of_heat_by_branch": {"1": 18, "2": 17, "3": 7, "4": 4, "5": 3, "6": 2, "7 to 36": 49}, "modes_that_carry_the_most_heat": [{"branch": 1, "at": "q = (1/5, 0, 0)", "equivalent_wavevectors": 2, "frequency_cm-1": 8, "speed_km_per_s": 1.4, "lifetime_ps": 160, "percent_of_heat": 2.5}, {"branch": 1, "at": "q = (0, 1/9, 0)", "equivalent_wavevectors": 2, "frequency_cm-1": 7, "speed_km_per_s": 1.4, "lifetime_ps": 160, "percent_of_heat": 2.2}, {"branch": 1, "at": "q = (1/5, 1/9, 0)", "equivalent_wavevectors": 4, "frequency_cm-1": 10, "speed_km_per_s": 1.4, "lifetime_ps": 88, "percent_of_heat": 2.1}, {"branch": 4, "at": "q = (1/5, 1/9, 0)", "equivalent_wavevectors": 4, "frequency_cm-1": 26, "speed_km_per_s": 3.2, "lifetime_ps": 14, "percent_of_heat": 1.8}, {"branch": 2, "at": "q = (1/5, 0, 1/9)", "equivalent_wavevectors": 4, "frequency_cm-1": 13, "speed_km_per_s": 1.9, "lifetime_ps": 35, "percent_of_heat": 1.7}, {"branch": 2, "at": "q = (1/5, 0, 0)", "equivalent_wavevectors": 2, "frequency_cm-1": 8, "speed_km_per_s": 1.5, "lifetime_ps": 92, "percent_of_heat": 1.5}, {"branch": 3, "at": "q = (1/5, 0, 0)", "equivalent_wavevectors": 2, "frequency_cm-1": 19, "speed_km_per_s": 3.3, "lifetime_ps": 18, "percent_of_heat": 1.4}, {"branch": 2, "at": "q = (0, 1/9, 0)", "equivalent_wavevectors": 2, "frequency_cm-1": 8, "speed_km_per_s": 1.4, "lifetime_ps": 97, "percent_of_heat": 1.4}], "heat_capacity_weighted_anharmonic_linewidth_percent_of_frequency": 3.5, "that_linewidth_without_four_phonon_scattering_percent": 1.8, "cubic_forces_at_classical_thermal_displacements_percent_of_harmonic": 25, "four_phonon_percent_of_heat_carrying_phonons_scattering": 39, "tunnelling_percent_of_conductivity": 12}, "ground_state": {"method": "r²SCAN+rVV10", "program": "dft", "energy_above_hull_meV_per_atom": 29, "magnetic_order": "none"}, "notes_on_the_results": {"notes": ["The conductivity would be 101% higher without four-phonon scattering, and 1% lower in the relaxation-time approximation. The rise without four-phonon scattering is more than those collisions' share suggests, partly since it rests on modes with little other scattering, which are sampled coarsely.", "Our own correction for the longest sound waves, which phono3py's mesh samples poorly, gives 9% of the conductivity.", "Tunnelling isn't calculated again for the mean values without four-phonon scattering, with one isotope of each element and in grains, but is held at 0.11 W/(m K).", "By the fitted force constants, the lowest optical mode at Γ is 24 cm⁻¹, moving the atoms mostly along b, with 68% of its kinetic energy on Hg, 16% on Cd and 12% on Se; and the lowest mode of the waves that double the cell, at q = (0, 0, 1/2), is 21 cm⁻¹, with 75% of its kinetic energy on Hg and 13% on Se. Under 40 cm⁻¹ the fit can be off by tens of cm⁻¹, and can hide a weak instability.", "A separate calculation of its harmonic spectrum, by frozen waves, found no imaginary mode at its own wavevectors."]}, "run_times": {"this_property": ["Drawing of randomly displaced supercells: 2 s on 4 vCPUs (AMD EPYC).", "r²SCAN+rVV10 single point, 122 runs: from 12 s (36 atoms, 2×2×2 k-mesh) to 54 s (60 atoms, 12 k-points) on 16 vCPUs (AMD EPYC), summing to 49 min.", "r²SCAN DFPT permittivity and Born charges with their ground state (12 atoms, 72 k-points, further k-points of its own for the field's response): 69 s on 16 vCPUs (AMD EPYC).", "phono3py and FourPhonon, phonon Boltzmann transport with three-phonon scattering and randomly sampled four-phonon processes, after a fit of force constants to given forces (12 atoms, 810 three-phonon q-points): 3.8 min on 16 vCPUs (Intel Xeon).", "Together these used 14 vCPU-hours."]}}